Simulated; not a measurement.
{"material": "amorphous Si₆₃B₂₂Zn₁₅ oxide", "nominal_atomic_percent": {"B": 8.03, "O": 63.5, "Si": 22.99, "Zn": 5.47}, "how_its_cells_were_made": "The learned potential PET-MAD-S 1.6 cooled 6 melts of about 100 atoms (starting temperature 4100 to 4500 K) at 110 to 120 K/ps, with its pressure corrected to DFT's, to 45% of their starting temperature, and then to 300 K in a few ps. VASP, in r²SCAN+rVV10 without spin, then relaxed each glass's atoms and volume at 0 K. Springs kept the hot anions from pairing. So fast a quench leaves more disorder than a real glass has, and the composition may really crystallise or unmix.", "cell": "Number 1 of 6. One cell's values scatter about the glass's.", "atoms_in_the_cell": {"B": 8, "O": 63, "Si": 23, "Zn": 5}, "structure": {"method": "A learned potential's quench, last relaxed in r²SCAN+rVV10 by our DFT code.", "cubic_cell_side_angstrom": 11.085, "positions_angstrom": {"B": [[8.12, 9.73, 0.28], [0.26, 9.3, 6.83], [2.08, 7.0, 0.25], [2.73, 2.03, 4.22], [6.2, 2.41, 4.59], [10.97, 2.56, 0.46], [3.41, 4.12, 3.03], [4.29, 4.11, 0.65]], "O": [[1.27, 6.41, 1.32], [5.24, 4.98, 0.44], [5.75, 7.71, 1.93], [0.63, 10.61, 6.8], [2.98, 1.3, 5.35], [3.89, 9.3, 2.85], [6.22, 7.01, 9.43], [8.88, 8.38, 5.81], [1.36, 7.98, 10.44], [2.59, 3.31, 8.3], [9.2, 2.06, 8.9], [4.05, 9.31, 6.09], [0.71, 5.08, 3.55], [3.22, 3.3, 4.11], [9.75, 6.29, 4.55], [0.66, 8.46, 5.81], [5.07, 7.09, 7.06], [5.62, 0.81, 1.63], [8.09, 0.84, 2.61], [6.92, 0.99, 7.95], [5.21, 2.85, 8.76], [2.51, 6.04, 10.27], [1.06, 6.4, 8.02], [3.89, 3.55, 1.88], [3.18, 5.47, 3.09], [1.73, 7.55, 3.73], [7.93, 8.37, 8.11], [9.24, 0.66, 6.7], [3.59, 3.49, 10.71], [5.87, 1.07, 4.33], [0.78, 3.01, 1.33], [0.33, 1.96, 7.49], [4.32, 0.7, 7.6], [5.83, 3.02, 5.76], [10.25, 8.59, 3.59], [0.31, 2.31, 10.22], [6.96, 2.99, 3.63], [4.33, 5.24, 8.72], [11.07, 1.17, 4.9], [6.65, 5.04, 7.58], [9.59, 6.38, 7.48], [6.51, 9.95, 3.23], [1.27, 10.13, 3.87], [8.9, 10.84, 0.36], [9.51, 3.81, 4.07], [5.43, 9.27, 8.41], [8.08, 8.88, 1.36], [7.71, 7.68, 3.62], [8.16, 3.06, 6.77], [10.5, 8.86, 7.8], [3.2, 0.63, 0.47], [5.46, 0.62, 10.1], [7.35, 9.44, 10.29], [4.87, 9.65, 0.46], [0.07, 4.76, 6.09], [7.41, 5.0, 5.11], [2.97, 8.1, 8.28], [1.95, 1.49, 3.22], [7.85, 5.18, 2.43], [10.67, 0.37, 2.37], [3.29, 7.53, 0.91], [10.66, 4.26, 8.6], [9.66, 2.2, 0.83]], "Si": [[9.23, 7.94, 7.33], [6.54, 0.44, 2.87], [7.97, 4.3, 3.73], [1.96, 7.13, 9.19], [4.7, 0.19, 0.39], [3.88, 3.75, 9.11], [5.45, 1.25, 8.63], [10.58, 4.92, 4.58], [4.3, 8.56, 1.5], [10.83, 0.83, 6.46], [5.59, 6.07, 8.24], [4.32, 8.48, 7.49], [8.32, 1.67, 7.61], [0.66, 0.54, 3.55], [10.93, 5.45, 7.56], [1.7, 6.12, 2.81], [9.11, 7.72, 4.38], [6.71, 8.55, 9.13], [0.65, 8.69, 4.2], [6.98, 4.08, 6.36], [10.71, 2.68, 8.82], [7.01, 8.59, 2.52], [9.32, 0.8, 1.55]], "Zn": [[4.55, 0.15, 5.77], [2.36, 2.21, 0.8], [3.43, 8.64, 4.46], [6.36, 5.78, 1.59], [2.78, 1.94, 7.13]]}}, "density": {"method": "The volume that VASP's r²SCAN+rVV10 gave after the learned potential's quench.", "known_error": "It was 4% from the measured density (root mean square) in 45 oxide glasses and dense films.", "g_per_cm3": 2.52}, "thermal_conductivity": {"method": "Calculated by the harmonic theory of Allen and Feldman, in r²SCAN+rVV10 without spin, by our plane-wave PAW DFT code. That relaxed the cell's atoms again at its volume, to 0.003 eV/Å, and found its force constants by perturbation theory, at 500 eV and Γ. They were interpolated to 4×4×4 wavevectors, with the long-ranged forces of the Born charges. A mode's diffusivity sums its couplings to the others by the heat flux, and we gave that sum's delta function a Gaussian's standard deviation of 1.6 meV, which is four spacings of the lower half of the modes. The modes have Bose–Einstein statistics, and the structure is frozen at every temperature. Anharmonicity, the long free paths of sound waves, any electrons' heat and a film's interfaces are left out.", "known_error": "It usually reads low, and it failed its check on films. For about 55 bulk oxide glasses at room temperature, it gave a median 0.8 of the measured value, and 0.65 to 1.1 for eight in ten. About a quarter of those were measured as diffusivities, which we multiplied by our own heat capacities. For 19 oxide and nitride films the median was 0.8 too, but that range was 0.5 to 1.6, and it predicted the changes between one laboratory's films no better than assuming none. In–Zn and In–Ga–Zn oxides read 0.45 to 0.75, and no oxide of Hf or Zr could be checked. Other temperatures are nearly unchecked, and the cold values can be much lower still, as Si₃N₄'s was at 100 K.", "at_300_k_w_per_m_k": 0.724, "along_x_y_and_z_at_300_k_w_per_m_k": [0.7, 0.656, 0.817], "by_temperature_w_per_m_k": {"100 K": 0.37, "150 K": 0.503, "200 K": 0.599, "250 K": 0.67, "300 K": 0.724, "400 K": 0.8, "500 K": 0.849, "600 K": 0.881}}, "dielectric_response": {"method": "Perturbation theory in r²SCAN+rVV10 by our DFT code, on a shifted 2×2×2 mesh, with the ions' part from the harmonic modes at Γ. One soft mode can dominate that part in a cell.", "known_error": "These weren't themselves checked against measurements. In 356 oxide cells both constants were a median 2% above those of a method in VASP, whose static constant erred by about 25% against measured oxides. That one was 1.6 to 1.8 times too high for five of nine films with much La or Zr, and only 0.4 to 0.6 of the four highest measured constants, those of Nb₂O₅, SrTa₂O₆, LaLuO₃ and a bismuth borate.", "electronic_dielectric_constant": 2.31, "static_dielectric_constant": 5.03, "mean_born_charges_e": {"B": 2.19, "O": -1.61, "Si": 3.23, "Zn": 1.96}}, "run_times": ["r²SCAN+rVV10 relaxation, perturbation theory with a field and Allen–Feldman sums in our DFT code (99 atoms): 418 s on 16 vCPUs (AMD EPYC)."]}